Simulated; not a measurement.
{"formula": "Ru5Rh4", "space_group": "I4/mmm", "property": "plasma frequency and Fermi velocity", "method": {"name": "r²SCAN", "program": "The DFT code and BoltzTraP2 26.3.1", "known_error": "In our tests on 28 metals, its plasma frequencies missed the measured ones by 13% in the median and were mostly too high, most of all in the magnets Fe and FeSn, at 1.7 and 2.6 times the measured."}, "notes": ["BoltzTraP2 interpolated the bands from 2730 irreducible k-points. The sums over the Fermi surface are at 300 K, without spin–orbit coupling. The plasma frequency is Drude's, unscreened. All electrons are taken to have one mean free path λ, which isn't calculated. Correlations that make electrons heavier are left out."], "values": {"plasma_frequency_eV": 6.22, "rms_fermi_velocity_1e5_m_per_s": 4.64, "resistivity_times_mean_free_path_1e-16_ohm_m2": 6.63, "lowest_plasma_frequency_eV": 5.9, "highest_plasma_frequency_eV": 6.81, "resistivity_times_mean_free_path_along_best_axis_1e-16_ohm_m2": 5.59, "resistivity_times_mean_free_path_along_worst_axis_1e-16_ohm_m2": 7.31}, "structure": {"cell": {"a": 8.038, "c": 3.791}, "sites": [["Ru", "2a", 0, 0, 0], ["Ru", "8h", 0.3354, 0.3354, 0], ["Rh", "8i", 0.3288, 0, 0]], "relaxed_in": "r²SCAN", "starting_structure": "a calculated one from the Alexandria database"}, "ground_state": {"method": "r²SCAN", "program": "dft", "energy_above_hull_meV_per_atom": 42, "magnetic_order": "none"}, "notes_on_the_results": {"notes": ["The plasma frequency is 5.90 eV in the ab plane and 6.81 along c, with a root mean square of 6.22. On their own k-mesh, these sums have 0.94 states per eV and atom at the Fermi level.", "The resistivity times λ is 7.31 × 10⁻¹⁶ Ω m² in the ab plane and 5.59 along c, with a harmonic mean of 6.63."]}, "run_times": {"this_property": ["r²SCAN single point with band energies, 2 runs (9 atoms, 375 k-points): 17 s (bands at 78 k-points) and 19 s (bands at 159 k-points) on 4 vCPUs (AMD EPYC).", "r²SCAN single point with band energies, 10 runs (9 atoms, 375 k-points): from 9 s (bands at 430 k-points) to 22 s (bands at 320 k-points) on 16 vCPUs, summing to 2.3 min.", "BoltzTraP2, band interpolation and Boltzmann transport, 5 runs (9 atoms, 15 bands): from 6 s (78 irreducible k-points) to 72 s (2,730 irreducible k-points) on 4 vCPUs (AMD EPYC), summing to 1.9 min.", "Together these used 47 vCPU-minutes."]}}